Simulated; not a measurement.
{"material": "amorphous Ta₄₃Ti₃₃Si₂₄ oxide", "family": "amorphous high-κ oxides", "design": {"base": "Ta", "second": "Ti", "second_percent": 33, "third": "Si", "third_percent": 24, "fourth": null, "fourth_percent": 0, "nitrogen": 0}, "nominal_atomic_percent": {"O": 68.9, "Si": 7.47, "Ta": 13.37, "Ti": 10.26}, "method": "The learned potential PET-MAD-S 1.6 cooled 6 melts of about 99 atoms (starting temperature 4000 to 4400 K) at 88 to 97 K/ps, with its pressure corrected to DFT's, to 45% of their starting temperature, and then to 300 K in a few ps. r²SCAN+rVV10 then relaxed each glass's atoms and volume at 0 K. Springs kept the hot anions from pairing. So fast a quench leaves more disorder than a real glass has, and the composition may really crystallise or unmix. VASP then calculated the cells in r²SCAN+rVV10 at one k-point, without spin. A cell counts as relaxed if no force is over 0.15 eV/Å. A learned potential proposes how the ions follow a strain or a field, and directions in which it slides are pinned. That can leave one cell's modulus a fifth too high. The moduli are Voigt's averages, an upper bound. Neighbours are counted within 1.32 times the cation's usual distance to its three nearest anions, and their means are over the cations. The mean bond length averages each kind of bond's median. The formation energy is from the elements' crystals and molecules, whose runs had their own cutoff and k-meshes, with no correction. The electrons' responses are plain r²SCAN's. The spectrum is of independent electrons on a finer mesh, with the empty bands raised by HSE06's shift. Tauc's line is fitted where α is 30,000 to 200,000 per cm, and no gap is given where it ends well below the cells' lowest transitions. The index is at 633 nm, from ε∞ in a finite field, with that spectrum's dispersion.", "check_against_measurements": {"summary": "Against measurements on dense films and bulk glasses of oxides and oxynitrides, this method's mean error, and its root-mean-square error in a change, were: density 1% low and 5% (45 cases); Young's modulus 18% low and 21% (29 cases); index 1% high and 3% (34 cases); dielectric constant κ 3% low and 37% (76 cases); Tauc gap 13% low and 23% (31 cases, and 1 with no value). Over amorphous materials of all sorts, they were 1% high and 2% for 50 bond lengths, and 1% high and 13% for 53 coordination numbers. No formation energy or thermal conductivity was compared.", "properties": {"density": {"bar": "met", "least_change_taken_as_resolved": "12%"}, "Young's modulus": {"bar": "missed, with an error in a change of 21% (23% among films), against a bar of 11% and 64% for predicting no change", "least_change_taken_as_resolved": "26%"}, "refractive index": {"bar": "missed, with an error in a change of 4.1% among films, against a bar of 3.5% and 19% for predicting no change", "least_change_taken_as_resolved": "7%"}, "dielectric constant κ": {"bar": "missed, with an error in a change of 37% (45% among films), against a bar of 15% and 90% for predicting no change", "least_change_taken_as_resolved": "57%"}, "Tauc gap": {"bar": "missed, with an error in a change of 23%, against a bar of 9% and 39% for predicting no change", "least_change_taken_as_resolved": "26%"}, "mean bond length": {"bar": "missed, with an error in a change of 2.7% among films, against a bar of 2% and 22% for predicting no change", "least_change_taken_as_resolved": "4%"}, "mean coordination number": {"bar": "missed, with an error in a change of 13% (15% among films), against a bar of 10% and 69% for predicting no change", "least_change_taken_as_resolved": "17%"}}}, "density_g_per_cm3": {"mean": 5.35, "standard_error": 0.076, "cells": 6}, "youngs_modulus_gpa": {"mean": 85.232, "standard_error": 3.335, "cells": 6}, "refractive_index": {"mean": 2.046, "standard_error": 0.022, "cells": 4}, "static_dielectric_constant": {"mean": 15.859, "standard_error": 1.159, "cells": 4}, "tauc_gap_ev": {"mean": 4.374, "standard_error": 0.092, "cells": 4}, "mean_coordination": {"mean": 5.076, "standard_error": 0.057, "cells": 6}, "mean_bond_length_angstrom": {"mean": 1.866, "standard_error": 0.006, "cells": 6}, "formation_energy_ev_per_atom": {"mean": -3.074, "standard_error": 0.004, "cells": 6}, "reuss_lower_bound_on_youngs_modulus_gpa": 67.785, "neighbours": {"O": {"Si": {"number": 0.434, "median_distance_angstrom": 1.626}, "Ta": {"number": 1.105, "median_distance_angstrom": 1.948}, "Ti": {"number": 0.751, "median_distance_angstrom": 1.886}}, "Si": {"O": {"number": 4.045, "median_distance_angstrom": 1.626}}, "Ta": {"O": {"number": 5.662, "median_distance_angstrom": 1.948}}, "Ti": {"O": {"number": 5.049, "median_distance_angstrom": 1.886}}}, "spectrum": {"note": "Near and below the gap it includes the defect states that so fast a quench leaves.", "photon_energy_ev": [3.4, 3.9, 4.4, 4.9, 5.4, 5.9, 6.4, 6.9, 7.4], "epsilon_2": [0.0, 0.0, 0.059, 0.721, 2.318, 3.8, 4.357, 4.554, 4.416]}, "notes_on_the_results": {"remarks": ["HSE06's highest filled and lowest empty levels at Γ, which may be a defect's, lie 4.18, 4.57, 4.31, 4.36 eV apart in the cells. It puts the six levels on each side of the gap 1.19 eV further apart, on average, than r²SCAN does.", "Tauc's line is fitted to the cells' mean r²SCAN spectrum of independent electrons, raised by that much, where α is 30,000 to 200,000 cm⁻¹. α first reaches 10,000 cm⁻¹ at 4.55 eV and 100,000 cm⁻¹ at 5.05 eV.", "The cells' own indices are 2.065, 1.996, 2.027, 2.097, and those cells' mean density is 5.358 g/cm³."]}, "run_times": ["melt and quench on the learned potential PET-MAD-S 1.6 (with VASP's single points, to correct its pressure), 6 runs (96 to 103 atoms): 6,580 to 8,562 s each on 4 vCPUs (AMD EPYC).", "r²SCAN+rVV10 relaxation in VASP, 6 runs (96 to 103 atoms): 388 to 3,729 s each on 16 vCPUs (AMD EPYC).", "r²SCAN response to a field in VASP, 4 runs (96 to 103 atoms): 1,210 to 3,221 s each on 16 vCPUs (AMD EPYC, Intel Xeon).", "r²SCAN+rVV10 force constants in VASP, 4 runs (96 to 103 atoms): 688 to 933 s each on 16 vCPUs (AMD EPYC).", "r²SCAN+rVV10 elastic constants in VASP, 6 runs (96 to 103 atoms): 929 to 3,180 s each on 16 vCPUs (AMD EPYC, Intel Xeon).", "HSE06 levels in VASP, 4 runs (96 to 103 atoms): 144 to 399 s each on 16 vCPUs (AMD EPYC).", "r²SCAN optical spectrum in VASP, 4 runs (96 to 103 atoms): 601 to 927 s each on 16 vCPUs (AMD EPYC, Intel Xeon).", "r²SCAN response to a field in VASP (again, by damped steps, as the Born charges had missed their sum rule) (100 atoms): 3,495 s on 16 vCPUs (AMD EPYC)."]}